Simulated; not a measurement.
{"formula": "ScFeNiP2", "space_group": "I-4m2", "property": "electric field gradients and quadrupole couplings", "method": {"name": "r²SCAN", "program": "our DFT code", "known_error": "In our tests on 74 crystals, none a known magnet or with a U, 83 quadrupole couplings lay typically 10% from the measured ones, but small ones can be far off, and in four salts with nearly degenerate d orbitals Fe's Mössbauer splittings were mostly 1.6 to 3 times too large."}, "notes": ["The gradients are for atoms at rest. Vzz is the tensor's principal value of largest size. A coupling is the size of eQVzz/h, for the isotope's tabulated quadrupole moment Q (Stone, IAEA, INDC(NDS)-0833, 2021).", "The gradient at Ni is less sure than the known error says. In our repeats of gradients over 0.3 × 10²¹ V/m² that passed our other checks, our DFT code's and VASP's sizes differed by over a quarter at 17 of 48 sites of Ni and 12 of 44 of Ir, against 4% of all others.", "The gradients are those of the magnetic state, whose order, uneven filling of the orbitals or slight distortion can give a site a gradient or an asymmetry that the structure's symmetry forbids. Where it makes a site's atoms differ, the largest is given. An NQR line leaves out the hyperfine field of that order, which would split it.", "The remaining notes are on the crystal's structure and ground state.", "r²SCAN puts the magnetic metals Cr, Fe and Co too low in energy beside many of their compounds, so one that has been made can seem unstable, most of all where that element is among its competing phases.", "r²SCAN can give a metal moments that are too large, or that the real one lacks, and can choose the wrong order."], "caution": "Some of these results are doubtful; see the notes after them.", "structure": {"cell": {"a": 3.753, "c": 9.211}, "sites": [["Sc", "2a", 0, 0, 0], ["Fe", "2c", 0, 0.5, 0.25], ["Ni", "2d", 0, 0.5, 0.75], ["P", "4e", 0, 0, 0.378]], "relaxed_in": "r²SCAN", "starting_structure": "a calculated one from the Open Quantum Materials Database"}, "values": {"sites": {"Sc": {"Vzz_1e21_V_per_m2": -1.34, "asymmetry": 0.0, "Vzz_axis": "along c", "isotope": "45Sc", "quadrupole_coupling_size_MHz": 7.15, "highest_NQR_line_MHz": 1.53}, "Fe": {"Vzz_1e21_V_per_m2": 0.66, "asymmetry": 0.0}, "Ni": {"Vzz_1e21_V_per_m2": -0.28, "asymmetry": 0.0, "isotope": "61Ni", "quadrupole_coupling_size_MHz": 1.11, "highest_NQR_line_MHz": 0.556}, "P": {"Vzz_1e21_V_per_m2": 4.49, "asymmetry": 0.44}}}, "ground_state": {"method": "r²SCAN", "program": "our DFT code", "energy_above_hull_meV_per_atom": 40, "magnetic_order": "ferromagnetic", "kind_of_order_is_decided_in_this_method": false}, "notes_on_the_results": {"notes": ["At Fe, Ni and P, a coarser mesh of k-points may change the gradient by up to a quarter, or by 0.04 × 10²¹ V/m² where it is small.", "The remaining notes are on the crystal's structure and ground state.", "The magnetic order is undecided, since the lowest states are too close to rank with confidence."]}, "run_times": {"this_property": ["Our DFT code, r²SCAN single point with electric field gradients (5 atoms, 6,561 k-points, spin-polarised): 62 s on 16 vCPUs (AMD EPYC).", "Our DFT code, r²SCAN single point with electric field gradients (5 atoms, 3,087 k-points, spin-polarised): 94 s on 4 vCPUs (AMD EPYC).", "Together these used 23 vCPU-minutes."]}}